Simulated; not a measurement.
{"formula": "Ca3Au8Ge3", "space_group": "C2/m", "property": "electric field gradients and quadrupole couplings", "method": {"name": "r²SCAN", "program": "dft", "known_error": "These runs use's own PAW data, which differ from the ground state's."}, "notes": ["The gradients are for atoms at rest. Vzz is the tensor's principal value of largest size. A coupling is the size of eQVzz/h, for the isotope's tabulated quadrupole moment Q (Stone, IAEA, INDC(NDS)-0833, 2021). A site's number counts its element's sites in the structure's order.", "Spin–orbit coupling is left out, which can move the gradients at and beside Au. In our tests it moved some heavy elements' by next to nothing, and Bi's in Bi₂Se₃ by over half."], "caution": "Some of these results are doubtful; see the notes after them.", "values": {"sites": {"Ca1": {"Vzz_1e21_V_per_m2": -1.47, "asymmetry": 0.43, "isotope": "43Ca", "quadrupole_coupling_size_MHz": 1.45, "highest_NQR_line_MHz": 0.305}, "Ca2": {"Vzz_1e21_V_per_m2": 0.43, "asymmetry": 0.28, "isotope": "43Ca", "quadrupole_coupling_size_MHz": 0.423, "highest_NQR_line_MHz": 0.09}, "Au1": {"Vzz_1e21_V_per_m2": 20.3, "asymmetry": 0.5, "Vzz_axis": "at 81° to its shortest bond (to Ge)", "isotope": "197Au", "quadrupole_coupling_size_MHz": 269, "highest_NQR_line_MHz": 140}, "Au2": {"Vzz_1e21_V_per_m2": -11.5, "asymmetry": 0.39, "Vzz_axis": "along b", "isotope": "197Au", "quadrupole_coupling_size_MHz": 152, "highest_NQR_line_MHz": 77.6}, "Au3": {"Vzz_1e21_V_per_m2": 16.1, "asymmetry": 0.94, "Vzz_axis": "at 75° to its shortest bond (to Ge)", "isotope": "197Au", "quadrupole_coupling_size_MHz": 213, "highest_NQR_line_MHz": 121}, "Au4": {"Vzz_1e21_V_per_m2": 12.5, "asymmetry": 0.69, "Vzz_axis": "along c", "isotope": "197Au", "quadrupole_coupling_size_MHz": 165, "highest_NQR_line_MHz": 88.7}, "Ge1": {"Vzz_1e21_V_per_m2": -5.04, "asymmetry": 0.01, "isotope": "73Ge", "quadrupole_coupling_size_MHz": 23.9, "highest_NQR_line_MHz": 3.98}, "Ge2": {"Vzz_1e21_V_per_m2": 5.42, "asymmetry": 0.34, "isotope": "73Ge", "quadrupole_coupling_size_MHz": 25.7, "highest_NQR_line_MHz": 4.24}}}, "structure": {"cell": {"a": 16.099, "b": 4.58, "c": 9.105, "beta": 122.29}, "sites": [["Ca", "2a", 0, 0, 0], ["Ca", "4i", 0.2942, 0, 0.28], ["Au", "4i", 0.1285, 0, 0.8402], ["Au", "4i", 0.1412, 0, 0.4208], ["Au", "4i", 0.3451, 0, 0.9683], ["Au", "4i", 0.494, 0, 0.6732], ["Ge", "2c", 0, 0, 0.5], ["Ge", "4i", 0.3321, 0, 0.6834]], "relaxed_in": "r²SCAN", "starting_structure": "a calculated one from the Alexandria database"}, "ground_state": {"method": "r²SCAN", "program": "dft", "energy_above_hull_meV_per_atom": 36, "magnetic_order": "none"}, "notes_on_the_results": {"notes": ["By Löwdin's projections in the DFT code, Au1's d orbitals hold 9.71 electrons, and dxy + dx²−y² − (dxz + dyz)/2 − dz² is −0.03, with z along the axis of Vzz; Au3's d orbitals hold 9.68 electrons, and dxy + dx²−y² − (dxz + dyz)/2 − dz² is −0.05, with z along the axis of Vzz; Au4's d orbitals hold 9.68 electrons, and dxy + dx²−y² − (dxz + dyz)/2 − dz² is −0.01, with z along the axis of Vzz. These counts move charge from anions to cations, so they compare only between sites with like neighbours, and to about 0.03 electron. A positive imbalance makes Vzz more positive, but uneven p orbitals, which aren't counted, often outweigh it.", "The gradient at Au1, Au2, Au3 and Au4 is less sure than the known error says. Those of linear gold(I) were 11 to 38% too small, and those of square-planar gold(III) up to 1.9 mm/s off, most of all where the measured one is near zero.", "At Ca1, Ca2, Ge1 and Ge2, a coarser mesh of k-points may change the gradient by up to a quarter, or by 0.04 × 10²¹ V/m² where it is small.", "Where the asymmetry is near 1, Vzz's sign and axis say little.", "The remaining notes are on the crystal's structure and ground state.", "Another structure of this formula, one from the Materials Project in space group P2/m, lies 27 meV per atom below the crystal."]}, "run_times": {"this_property": ["r²SCAN single point with electric field gradients (14 atoms, 675 k-points): 90 s on 16 vCPUs (Intel Xeon).", "r²SCAN single point with electric field gradients on a coarser k-mesh as a check (14 atoms, 324 k-points): 2.3 min on 4 vCPUs (Intel Xeon).", "r²SCAN single point (14 atoms, 324 k-points): 42 s on 16 vCPUs (Intel Xeon).", "Together these used 44 vCPU-minutes."]}}